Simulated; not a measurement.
{"material": "amorphous SiO₂/largely crystalline HfO₂ with an oxide layer of 50% Na and 50% Tc, at 10.9×10¹⁴ cations/cm²", "family": "thinner and thicker dipole layers between amorphous silica and largely crystalline hafnia", "design": {"dopant": "Na", "codopant": "Tc", "share": 50, "cations": 12}, "added_cations_1e14_per_cm2": {"Na": 5.44, "Tc": 5.44}, "method": "Learned potentials made this structure. NEP89 quenched the two films, and PET-MAD relaxed them, and then, with every mass set to 25 u, melted the middle of the stack at 5000 K, held it at 3200 K for 4.5 ps, cooled it to 1400 K in 9 ps and then to 100 K, and relaxed it. r²SCAN at 500 eV (PAW, Γ point, dipole correction) then relaxed it for up to 12 steps, towards 0.12 eV/Å. Atoms tagged 0 stayed where the potentials put them, and those tagged 2 moved as one body. The undoped stacks' and crystalline oxides' values were calculated beforehand in the DFT code, with the same PAW files. A threshold shift is the vacuum step of a blank, which is the same stack with a layer of HfO₂, less this stack's. In trials with Tc alone, at eight cations a cell, no chain of bonds joined the silica to the hafnia in 8 of 11 cells. The shift of such a cell is that of two separate faces with the oxide between them, and not of a bonded gate stack. The blank's layer has as many cations as this one. What HSE06 adds to the blank is taken from a blank with eight. No cell was tested for whether bonds still join the silica to the hafnia.", "check_against_measurements": "At this dose the method failed its check. With La, Al and Y, mean shifts from the blank were 0.37 V off, where predicting no shift gives 0.29, though the three came out in the measured order. From the stack with no layer, which wasn't the check's zero, they were 0.20 V off. The measured values were interpolated or scaled from other doses, and the other elements and quantities are unchecked at this one. No measured shift was compared for Na. No measured shift was compared for Tc.", "limits": "There is no silicon channel, gate metal or fixed charge, and the layer was put at the interface by hand. The potentials have no explicit long-range electrostatics. PET-MAD's energies favour large dipoles more than r²SCAN's do, so it probably exaggerates differences between layers. The slab's free faces can set its gap. The melt's height is fixed by an assumed volume for each oxide, which the added thickness mostly repeats.", "note": "This is one small glass. Its step scatters from glass to glass by 0.6 to 1.2 V, depending on the layer, so only the mean of many is a prediction. A state's shares are as the DFT code divides it among the atoms, and another division would give other shares.", "zero_of_the_shifts": "The blank only adds HfO₂ to HfO₂, which should shift nothing, yet its vacuum step lies 0.41 ± 0.05 V from that of the stack with no layer, for an unknown cause. So the zero of these shifts is unsure by about that much, and those from the blank were mostly more negative than the measured ones.", "r2SCAN": {"vacuum_step_hafnia_less_silica_eV": -0.218, "slab_gap_eV": 1.302, "highest_filled_state_shares": {"Si": 0.0, "O": 0.94, "Hf": 0.05, "Na": 0.01, "Tc": 0.0}, "lowest_empty_state_shares": {"Si": 0.0, "O": 0.46, "Hf": 0.04, "Na": 0.0, "Tc": 0.49}, "threshold_shift_V": -1.365, "largest_force_left_eV_per_angstrom": 0.137, "dopants": {"Na": {"effective_coordination_number": 4.72, "oxygen_bond_angstrom": 2.346, "share_of_its_oxygens_on_Si": 0.04, "share_of_its_oxygens_on_Hf": 0.54}, "Tc": {"effective_coordination_number": 4.05, "oxygen_bond_angstrom": 1.728, "share_of_its_oxygens_on_Si": 0.0, "share_of_its_oxygens_on_Hf": 0.32}}, "Si_O_Si_bridges": 48, "oxygens_on_one_Si": 0, "O_O_bonds": 0}, "structure_from_the_learned_potentials": {"cell_angstrom": [10.5, 10.5, 32.0], "elements": "Si Si O O O O O Si O O Si O O O Si O O O Si O O Si Si O O O O Si O O O O Si O Si O Si O Si O O O O O Si O Si Si Si O O Si Si O O O O O O Si O O O O O Si O Si Si O Si O O O O Hf O Hf Hf Hf O O O O O O Hf Hf Hf O O O Hf Hf Hf O O O O O Hf O O O O Hf Hf O O Hf O Hf O O O Hf Hf O O O Hf Hf O O Hf O Hf Hf O Hf O Hf O O O O O O O O O O O O O O O O Na O Na O Na O Na Tc O O O Tc O O O O O O O Na O Tc Tc O O O O O Tc O Na Tc", "tags": "000111010100000011001001000110110001111011011111100000000101101100010110222122122112112112122112112122221111222212121212121111222122111111112222111111111111111111111111111111111111", "positions_angstrom": [[7.484, 8.54, 6.136], [7.099, 0.85, 6.124], [1.597, 6.34, 5.794], [5.464, 0.434, 11.799], [5.486, 4.284, 12.133], [8.28, 0.047, 11.453], [4.735, 9.194, 8.802], [1.876, 8.948, 11.574], [6.748, 2.186, 5.258], [0.315, 0.885, 10.982], [2.865, 2.581, 6.261], [6.34, 3.605, 7.368], [8.898, 7.745, 6.182], [1.711, 3.65, 5.824], [1.023, 4.974, 6.435], [5.766, 0.5, 7.024], [2.896, 4.969, 12.291], [8.061, 4.815, 11.872], [5.43, 6.338, 5.899], [4.28, 2.982, 5.621], [7.053, 2.428, 11.067], [6.027, 9.98, 8.275], [9.657, 0.68, 7.955], [9.893, 3.128, 11.363], [5.428, 6.012, 7.515], [2.886, 7.628, 7.75], [1.308, 4.886, 8.037], [3.966, 3.841, 11.775], [1.657, 6.205, 10.24], [9.919, 5.189, 6.243], [6.659, 0.337, 9.475], [8.991, 5.97, 14.929], [6.574, 5.019, 8.151], [10.076, 2.051, 8.749], [5.82, 3.424, 5.828], [1.627, 2.957, 10.048], [6.865, 0.808, 10.997], [3.641, 2.33, 12.373], [1.727, 6.041, 11.86], [6.456, 7.503, 5.47], [3.564, 1.139, 10.072], [9.812, 5.177, 9.892], [7.07, 8.876, 7.684], [0.208, 9.038, 11.472], [6.792, 4.042, 11.187], [6.566, 4.726, 9.731], [9.614, 4.714, 11.431], [3.869, 0.849, 11.659], [9.749, 10.182, 10.771], [3.097, 2.569, 7.86], [2.08, 8.963, 5.664], [1.762, 10.338, 6.495], [2.645, 7.499, 6.146], [8.332, 1.097, 7.144], [2.472, 10.2, 7.938], [7.482, 9.965, 5.324], [10.321, 6.966, 8.194], [2.476, 8.753, 10.1], [4.007, 6.961, 5.456], [0.567, 5.844, 9.111], [2.793, 10.2, 12.188], [2.395, 1.121, 5.74], [9.517, 10.05, 9.152], [3.985, 3.718, 10.143], [0.201, 0.15, 6.824], [9.241, 6.435, 7.073], [7.943, 5.784, 7.764], [0.189, 2.298, 10.238], [3.154, 8.936, 8.672], [2.1, 9.403, 18.857], [3.075, 2.57, 9.446], [5.884, 4.93, 5.172], [5.634, 4.216, 24.812], [5.636, 7.717, 24.805], [8.162, 0.723, 25.006], [10.439, 7.622, 22.73], [8.159, 7.721, 25.003], [4.377, 0.716, 26.389], [5.437, 0.825, 22.616], [9.627, 4.219, 26.401], [2.907, 7.714, 24.996], [4.747, 9.055, 19.368], [6.508, 8.019, 16.961], [0.387, 0.73, 24.808], [1.436, 5.971, 23.194], [9.582, 2.485, 22.906], [4.379, 4.215, 26.395], [8.107, 2.52, 21.522], [6.378, 7.751, 19.042], [5.667, 2.469, 26.769], [7.506, 9.254, 19.516], [0.383, 4.217, 24.818], [9.628, 7.72, 26.39], [7.954, 5.88, 21.312], [0.129, 4.269, 22.664], [3.228, 2.462, 26.824], [1.493, 9.36, 23.106], [9.418, 0.757, 21.106], [0.419, 9.471, 26.752], [3.264, 7.364, 20.833], [1.796, 9.467, 25.285], [0.385, 7.716, 24.807], [2.911, 0.72, 24.998], [3.229, 9.465, 26.81], [9.182, 4.225, 21.037], [0.35, 0.635, 22.647], [5.29, 4.433, 22.717], [7.835, 6.314, 19.283], [8.478, 5.975, 26.823], [9.631, 0.721, 26.392], [5.638, 0.727, 24.81], [1.792, 2.467, 25.298], [6.097, 3.19, 17.95], [5.667, 9.468, 26.757], [6.84, 0.825, 21.226], [7.044, 5.969, 25.294], [3.358, 9.681, 20.606], [8.159, 4.22, 25.015], [8.272, 2.08, 19.303], [3.229, 5.97, 26.82], [5.506, 7.688, 22.749], [7.046, 9.471, 25.293], [1.792, 0.719, 21.145], [9.549, 9.524, 22.938], [8.144, 9.665, 21.426], [4.274, 2.6, 22.712], [4.376, 7.714, 26.384], [1.791, 5.964, 25.297], [8.48, 9.47, 26.821], [2.788, 2.512, 21.333], [0.418, 5.972, 26.769], [7.043, 2.471, 25.3], [3.689, 4.74, 21.197], [6.8, 2.43, 23.177], [6.806, 9.45, 23.06], [0.812, 6.79, 20.879], [6.839, 5.978, 23.156], [3.987, 0.362, 17.309], [4.316, 9.384, 22.402], [1.614, 2.489, 23.068], [8.48, 2.469, 26.828], [5.667, 5.968, 26.761], [0.419, 2.466, 26.771], [2.908, 4.216, 25.012], [9.986, 9.948, 18.871], [5.102, 5.666, 18.697], [3.628, 3.14, 19.203], [6.243, 7.235, 21.014], [9.81, 7.554, 19.038], [9.401, 5.891, 22.924], [8.341, 4.277, 18.505], [7.725, 8.581, 14.429], [0.166, 1.303, 15.166], [6.631, 4.172, 21.217], [2.781, 7.66, 22.905], [10.288, 5.177, 15.661], [0.244, 5.492, 12.322], [0.578, 1.985, 18.87], [2.358, 5.68, 18.883], [9.649, 1.111, 18.639], [1.387, 4.142, 21.019], [3.923, 4.266, 16.631], [10.103, 5.344, 17.374], [1.535, 10.231, 16.238], [9.31, 1.206, 16.968], [10.257, 3.511, 15.223], [1.269, 5.884, 15.157], [5.946, 0.672, 19.04], [4.337, 6.153, 23.108], [2.789, 9.662, 17.252], [6.264, 8.278, 15.209], [5.52, 6.886, 14.547], [5.267, 9.615, 14.939], [4.258, 0.972, 20.817], [3.369, 8.189, 16.612], [8.937, 7.759, 21.302], [2.345, 5.837, 20.546], [2.094, 7.542, 12.41], [3.461, 6.186, 15.247], [4.656, 4.085, 18.155]]}, "structure_after_r2SCAN": {"cell_angstrom": [10.5, 10.5, 32.0], "elements": "Si Si O O O O O Si O O Si O O O Si O O O Si O O Si Si O O O O Si O O O O Si O Si O Si O Si O O O O O Si O Si Si Si O O Si Si O O O O O O Si O O O O O Si O Si Si O Si O O O O Hf O Hf Hf Hf O O O O O O Hf Hf Hf O O O Hf Hf Hf O O O O O Hf O O O O Hf Hf O O Hf O Hf O O O Hf Hf O O O Hf Hf O O Hf O Hf Hf O Hf O Hf O O O O O O O O O O O O O O O O Na O Na O Na O Na Tc O O O Tc O O O O O O O Na O Tc Tc O O O O O Tc O Na Tc", "tags": "000111010100000011001001000110110001111011011111100000000101101100010110222122122112112112122112112122221111222212121212121111222122111111112222111111111111111111111111111111111111", "positions_angstrom": [[7.484, 8.54, 6.136], [7.099, 0.85, 6.124], [1.597, 6.34, 5.794], [5.472, 0.428, 11.778], [5.485, 4.293, 12.128], [8.289, 0.063, 11.431], [4.735, 9.194, 8.802], [1.887, 8.953, 11.573], [6.748, 2.186, 5.258], [0.32, 0.884, 10.972], [2.865, 2.581, 6.261], [6.34, 3.605, 7.368], [8.898, 7.745, 6.182], [1.711, 3.65, 5.824], [1.023, 4.974, 6.435], [5.766, 0.5, 7.024], [2.878, 4.968, 12.266], [8.064, 4.803, 11.853], [5.43, 6.338, 5.899], [4.28, 2.982, 5.621], [7.047, 2.431, 11.048], [6.027, 9.98, 8.275], [9.657, 0.68, 7.955], [9.92, 3.132, 11.372], [5.428, 6.012, 7.515], [2.886, 7.628, 7.75], [1.308, 4.886, 8.037], [3.967, 3.846, 11.774], [1.663, 6.216, 10.214], [9.919, 5.189, 6.243], [6.666, 0.34, 9.463], [8.644, 6.149, 14.511], [6.574, 5.019, 8.151], [10.076, 2.051, 8.749], [5.82, 3.424, 5.828], [1.634, 2.958, 10.042], [6.87, 0.81, 10.988], [3.65, 2.334, 12.363], [1.727, 6.048, 11.825], [6.456, 7.503, 5.47], [3.572, 1.141, 10.071], [9.816, 5.156, 9.877], [7.07, 8.876, 7.684], [0.222, 9.038, 11.453], [6.787, 4.042, 11.182], [6.562, 4.729, 9.726], [9.615, 4.716, 11.423], [3.882, 0.851, 11.662], [9.755, 10.181, 10.767], [3.097, 2.569, 7.86], [2.08, 8.963, 5.664], [1.762, 10.338, 6.495], [2.645, 7.499, 6.146], [8.332, 1.097, 7.144], [2.472, 10.2, 7.938], [7.482, 9.965, 5.324], [10.321, 6.966, 8.194], [2.484, 8.75, 10.098], [4.007, 6.961, 5.456], [0.564, 5.839, 9.106], [2.808, 10.199, 12.18], [2.395, 1.121, 5.74], [9.526, 10.048, 9.144], [3.989, 3.724, 10.139], [0.201, 0.15, 6.824], [9.241, 6.435, 7.073], [7.943, 5.784, 7.764], [0.199, 2.3, 10.235], [3.154, 8.936, 8.672], [1.597, 9.839, 18.341], [3.085, 2.57, 9.449], [5.884, 4.93, 5.172], [5.137, 4.589, 24.281], [5.14, 8.09, 24.275], [7.665, 1.096, 24.476], [9.94, 8.0, 22.206], [7.662, 8.094, 24.472], [3.881, 1.089, 25.859], [4.952, 1.216, 22.089], [9.13, 4.592, 25.87], [2.411, 8.086, 24.466], [4.208, 9.442, 18.827], [6.108, 8.313, 16.439], [-0.11, 1.102, 24.277], [0.954, 6.357, 22.64], [9.085, 2.851, 22.38], [3.882, 4.587, 25.864], [7.62, 2.902, 20.995], [5.858, 8.128, 18.541], [5.171, 2.841, 26.238], [7.006, 9.608, 18.998], [-0.114, 4.59, 24.288], [9.131, 8.093, 25.859], [7.474, 6.252, 20.768], [-0.366, 4.648, 22.136], [2.731, 2.835, 26.293], [1.0, 9.703, 22.524], [8.94, 1.124, 20.556], [-0.078, 9.844, 26.222], [2.69, 7.756, 20.281], [1.299, 9.84, 24.754], [-0.111, 8.088, 24.277], [2.415, 1.093, 24.468], [2.732, 9.837, 26.28], [8.695, 4.598, 20.522], [-0.159, 1.011, 22.11], [4.801, 4.818, 22.19], [7.328, 6.698, 18.75], [7.981, 6.348, 26.292], [9.134, 1.094, 25.862], [5.142, 1.1, 24.279], [1.295, 2.84, 24.767], [5.533, 3.627, 17.263], [5.17, 9.841, 26.226], [6.348, 1.21, 20.688], [6.547, 6.342, 24.764], [2.848, 10.091, 20.118], [7.662, 4.593, 24.484], [7.791, 2.514, 18.742], [2.732, 6.342, 26.29], [5.052, 8.071, 22.229], [6.549, 9.844, 24.762], [1.306, 1.092, 20.631], [9.048, 9.908, 22.423], [7.659, 10.058, 20.898], [3.781, 2.993, 22.173], [3.88, 8.087, 25.854], [1.294, 6.337, 24.766], [7.984, 9.843, 26.29], [2.284, 2.884, 20.812], [-0.079, 6.344, 26.238], [6.547, 2.844, 24.769], [3.201, 5.158, 20.643], [6.306, 2.806, 22.645], [6.321, 9.832, 22.534], [0.246, 7.066, 20.307], [6.356, 6.36, 22.622], [3.561, 0.898, 16.944], [3.841, 9.754, 21.87], [1.119, 2.856, 22.538], [7.983, 2.842, 26.298], [5.17, 6.341, 26.231], [-0.077, 2.839, 26.241], [2.411, 4.589, 24.481], [9.385, 10.49, 18.115], [4.588, 6.073, 18.085], [3.153, 3.54, 18.654], [5.714, 7.569, 20.474], [9.252, 7.987, 18.48], [8.912, 6.273, 22.397], [7.665, 4.696, 17.844], [7.412, 8.976, 14.018], [0.12, 1.881, 14.759], [6.139, 4.541, 20.688], [2.316, 8.036, 22.387], [10.036, 5.668, 15.347], [0.24, 5.526, 12.288], [0.156, 2.437, 18.48], [1.876, 6.019, 18.36], [9.213, 1.681, 18.028], [0.903, 4.501, 20.507], [3.287, 4.688, 16.062], [9.638, 5.66, 17.024], [1.251, 10.645, 15.707], [9.014, 2.006, 16.36], [10.504, 4.092, 14.836], [0.812, 6.783, 15.072], [5.47, 1.063, 18.524], [3.854, 6.546, 22.559], [2.444, 10.127, 16.817], [5.904, 8.825, 14.752], [4.968, 7.66, 13.92], [5.139, 10.33, 14.683], [3.769, 1.359, 20.294], [3.134, 8.705, 16.177], [8.442, 8.15, 20.773], [1.83, 6.214, 20.027], [2.1, 7.537, 12.397], [3.056, 6.778, 14.888], [4.095, 4.502, 17.552]]}, "run_times": ["melt and quench of 2 cells with the learned potential PET-MAD, 64 runs (180 atoms): 3,535 to 6,091 s each on 4 vCPUs (AMD EPYC).", "r²SCAN relaxation, 128 runs (180 atoms): 208 to 1,401 s each on 16 vCPUs (AMD EPYC, Intel Xeon).", "HSE06 single point (180 atoms): 2,008 s on 16 vCPUs (AMD EPYC)."]}